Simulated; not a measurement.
{"property": "adsorption energy", "adsorbate": "NEt3", "adsorbate_name": "triethylamine", "adsorbate_formula": "C6H15N", "surface": "α-cristobalite SiO₂(101) with 4.9 single silanols per nm²", "series": ["Adsorption of NEt3 on hydroxylated crystalline oxides, changing the oxide", "Adsorption of NEt3 on the metals, nitrides and oxides that meet in selective deposition, changing the surface"], "definition": "The energy of the slab with one adsorbate, less those of the relaxed clean slab and the free adsorbate, so that a negative one means binding. It has no zero-point, thermal or spin–orbit term.", "method": "Plane-wave PAW DFT, with a dipole correction and Gaussian smearing of 0.01 eV, extrapolated to none. r²SCAN+rVV10 relaxed the slabs at a cutoff of 570 eV with the Γ point. rev-vdW-DF2, RPBE-D3, HSE06-D3 and ωB97M-V are self-consistent single points on those structures, at 510 eV (570 for ωB97M-V). D3 is the dftd3 library's, with zero damping for RPBE and Becke–Johnson damping for HSE06. The free adsorbate is in a box, at Γ, relaxed from a conformer that the learned potential OrbMol chose. The DFT code's cutoffs are the middle of a smooth edge, and its single points have its search for lower electronic states. The slab's runs have no spin, and that with the adsorbate was tested for a magnetic state.", "slab": "The slab was cut from the bulk crystal, with two sheets of tetrahedra. Its lowest layers are held at the bulk's places, and their cut bonds are capped with H. Its top was annealed with the learned potential PET-MAD-S 1.6, and r²SCAN+rVV10 then chose among several forms. Its cell has 64 O, 32 Si and 16 H, and one adsorbate on one side, which is 0.61 per nm².", "search": "The learned potential PET-MAD with D3 and another learned potential proposed poses from 240 starts and 48 further moves. DFT took a few steps in 10 trials, and went on to relax 5. The search was for the whole molecule, and didn't look for its reactions, whose products may lie much lower. Starts were put in contact, so a barrier may lie between the gas and a structure here.", "known_errors": "Against 14 measured energies of small molecules on hydroxylated silica, r²SCAN+rVV10 failed our check. It missed them by 0.51 eV on average (95% of their mean), mostly binding too strongly, and changes between like cases by 0.30 eV (326%). The other methods' errors in the energies were 83% in rev-vdW-DF2, 78% in RPBE-D3, 101% in HSE06-D3 and 93% in ωB97M-V. All but one of those cases set a powder against the best site of a small patch of glass, which has deep hollows and strained Si. They leave out additions across a Si–O bond, by a rule made after the first results. On quartz, the one crystal, r²SCAN+rVV10's error was 5%. In 76 adsorptions of molecules on silicon and, less often, its oxide and nitride, mostly weak ones, the mean differences from our values corrected to CCSD(T) were 8% (0.05 eV) for r²SCAN+rVV10, 10% for rev-vdW-DF2, 12% for ωB97M-V, 15% for RPBE-D3 and 17% for HSE06-D3. In 70 random cases, two searches that were at least as thorough as this one differed by over 0.05 eV in five (by up to 1.2 eV, or about 50%), and in a sixth only one of them found a minimum with the molecule whole. So a lower structure is missed in a few per cent or more. In 25 cases, 1.3 to 2 times the area moved the energy by 0.02 eV on average (1%), and 0.19 at most. In 27 cases on nine crystalline faces, a slab half as thick again moved it by 0.01 eV on average (1%) and 0.08 at most, but on rutile TiO₂(110) the thickness moved it by up to 0.3 eV (12%).", "adsorption_energy_eV": {"r²SCAN+rVV10": -1.03, "rev-vdW-DF2": -0.97, "RPBE-D3": -0.99, "HSE06-D3": -1.03, "ωB97M-V": -0.97}, "agreement": "The 5 functionals agree on the sign. They span 0.06 eV, or 6% of r²SCAN+rVV10's value.", "log10_of_the_desorption_rate_per_s": {"about": "Only an estimate, which takes the binding energy for the barrier. Its prefactor of 1e16 per second is assumed, and could be off by two or three powers of ten. Each 0.1 eV of error in the energy is about another, and r²SCAN+rVV10 mostly binds too strongly, so the true rate is probably higher, and may lie outside the range. A reaction may come first.", "150 °C": {"r²SCAN+rVV10": 4, "range_over_the_functionals": [4, 4]}, "300 °C": {"r²SCAN+rVV10": 7, "range_over_the_functionals": [7, 7]}}, "in_r²SCAN+rVV10": {"geometry": {"about": "A bond here is a distance within 0.4 Å of the sum of two covalent radii, or 0.3 Å with H.", "binding": "No atom of it is within bonding distance of the surface. It accepts 1 hydrogen bond.", "hydrogen_bonds_ang": [{"surface O–H···N": 1.51}], "height_of_its_lowest_C_over_the_outermost_O_ang": 1.19, "its_most_changed_bonds_free_and_adsorbed_ang": {"C–N": [[1.461, 1.482], [1.461, 1.481], [1.462, 1.478]]}, "largest_move_in_the_slab_but_for_H_ang": {"O": 0.32}, "shortest_distance_to_its_periodic_images_ang": 7.67}, "parts_of_the_energy_eV": {"straining_the_slab": 0.4, "straining_the_adsorbate": 0.04, "joining_the_two_in_those_shapes": -1.47}, "rVV10's_term_within_the_whole_eV": -0.35, "bader_charges_e": {"net_on_the_adsorbate's_atoms": 0.13, "at_its_closest_bonds_before_and_after": {"surface H (which had bonds to 1 O)": [0.62, 0.61], "adsorbate N (which had bonds to 3 C)": [-1.02, -1.03]}}, "dipole_of_the_free_adsorbate_debye": 0.47, "shift_of_the_vacuum_level_on_adsorption_eV": -0.61, "other_relaxed_structures": [{"binding": "No atom of it is within bonding distance of the surface. It accepts 1 hydrogen bond.", "energy_from_the_same_zero_eV": -1.0}, {"binding": "No atom of it is within bonding distance of the surface, and it has no ordinary hydrogen bond.", "energy_from_the_same_zero_eV": -0.51}], "structure": {"about": "In Å, from the slab's nearest atom, with z along the outward normal.", "cell_ang": [[12.857, 0.0, 0.0], [-2.052, 12.692, 0.0], [0.0, 0.0, 29.0]], "adsorbate": ["C -0.76 -1.18 2.35", "C 0.55 -0.41 2.30", "N 0.58 0.63 1.25", "C -0.26 1.78 1.64", "C -0.58 2.74 0.51", "C 1.97 1.07 0.99", "C 2.85 0.02 0.34", "H -1.61 -0.55 2.62", "H -0.68 -1.97 3.11", "H -0.97 -1.66 1.40", "H 0.77 0.05 3.27", "H 1.36 -1.11 2.08", "H 0.24 2.31 2.47", "H -1.19 1.38 2.04", "H 0.31 3.22 0.09", "H -1.22 3.54 0.89", "H -1.12 2.25 -0.30", "H 2.41 1.41 1.95", "H 1.92 1.94 0.34", "H 3.81 0.48 0.08", "H 2.40 -0.35 -0.58", "H 3.07 -0.83 0.98"], "nearest_atoms_of_the_slab": ["H 0.00 0.00 0.00", "O -0.42 -0.45 -0.87", "O -1.53 1.17 -2.64", "O 2.21 -1.97 -2.64", "O 1.06 1.35 -2.21", "H -0.24 -2.86 -1.05", "O 5.35 2.60 -1.20", "Si -0.19 0.31 -2.27", "H -3.98 1.82 -0.81", "O 1.52 5.66 -1.13", "H -2.79 -0.61 -0.90", "O 3.42 -3.42 -0.77", "O 3.59 1.52 -2.89", "Si 3.56 -2.78 -2.25", "O 4.81 -1.76 -2.19", "O -4.27 2.73 -0.88", "O -2.68 4.49 -2.20", "H 6.26 2.58 -0.88", "O -0.16 4.68 -2.91", "Si 5.13 1.92 -2.67", "Si 1.38 5.07 -2.63", "O -0.08 -3.80 -1.18", "O 2.22 3.70 -2.79", "Si 2.11 2.13 -3.16", "H 2.41 5.91 -0.83", "H 2.64 -3.96 -0.60", "O 5.99 0.56 -2.79", "Si -3.94 3.48 -2.29"]}}, "orbital_levels_from_the_vacuum_eV": {"about": "A thin slab's edges differ from a thick crystal's, and may be those of either face. An empty level within 1.2 eV of the vacuum is left out.", "r²SCAN+rVV10": {"clean_slab_over_the_whole_zone": {"highest_filled": -8.31, "lowest_empty": -1.59}, "free_adsorbate": {"highest_filled": -5.05}, "with_the_adsorbate_on_the_mesh": {"highest_filled": -6.28, "shares_of_those_on_the_adsorbate": [0.74]}}, "HSE06": {"clean_slab_over_the_whole_zone": {"highest_filled": -9.17, "lowest_empty": -1.4}, "free_adsorbate": {"highest_filled": -5.77}, "with_the_adsorbate_on_the_mesh": {"highest_filled": -6.97, "shares_of_those_on_the_adsorbate": [0.75]}}}, "runs_below": "They are those on the slab with its adsorbate, and any that ran out of memory. The references' had like inputs, and are left out with their warnings. The first steps were stopped after six on purpose, which the DFT code can call a failure.", "run_times": ["relaxations with a learned potential, and not DFT (134 atoms): 34 s on one shared H100.", "search for poses with the learned potential PET-MAD-S 1.6.0 and D3 (134 atoms): 1,475 s on 16 vCPUs (AMD EPYC).", "r²SCAN+rVV10 first steps from several poses in the DFT code, 3 runs (134 atoms): 214 to 374 s each on 8 vCPUs (AMD EPYC).", "r²SCAN+rVV10 relaxation, 5 runs (134 atoms): 41 to 315 s each on 8 vCPUs (AMD EPYC).", "r²SCAN+rVV10 single point, 3 runs (134 atoms): 133 to 223 s each on 8 vCPUs (AMD EPYC).", "rev-vdW-DF2 and RPBE single points (134 atoms): 56 s on 8 vCPUs (AMD EPYC).", "HSE06 single point (134 atoms): 13 s on one H200.", "ωB97M-V single point (134 atoms): 24 s on one H200."]}